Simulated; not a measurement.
{"formula": "PdCu3Au2", "space_group": "Cmmm", "property": "orbital make-up of the electronic states", "method": {"name": "r²SCAN, with Löwdin's projections of the states", "program": "our DFT code", "known_error": "In our tests on 61 crystals, our DFT code and VASP agreed within 0.05 eV on a centre and 1 point on a share nine times in ten, but another choice of orbitals often changes a share by 10 to 60% of itself, and typically moves a centre by 0.1 eV, or by 0.3 for an early metal's d and 0.7 for a metal's p."}, "notes": ["Our DFT code projects the states on free atoms' orbitals, made orthogonal by Löwdin's method, and our own script averages over energy, so counts and shares are approximate.", "A shell's centre is the mean energy of the middle 80% of its filled states, over all its element's atoms, and its marks are the means around their 10% and 90% points. Its count includes its share of the bonds, so a formally empty shell has one too.", "Energies are from the Fermi level, and states are counted down to −12 eV. A shell may have gaps between its marks, so its centre is a mean and needn't be a level. Weight in a distant band can pull a mark far out, and the centre too.", "Densities of states are of both spins, and are converged to about 5%, except beside narrow peaks and in dips. Those at the Fermi level are averaged over about 0.1 eV, so beside a steep edge they take in its tail.", "These states are calculated without spin–orbit coupling, which would split Au 5d."], "caution": "Some of these results are doubtful; see the notes after them.", "values": {"filled_shells": {"Pd 4d": {"electrons_per_atom": 9.5, "centre_eV": -2.72, "lower_mark_eV": -4.9, "upper_mark_eV": -1.0}, "Cu 3d": {"electrons_per_atom": 9.8, "centre_eV": -2.41, "lower_mark_eV": -4.3, "upper_mark_eV": -1.4}, "Au 5d": {"electrons_per_atom": 9.7, "centre_eV": -4.87, "lower_mark_eV": -6.5, "upper_mark_eV": -2.2}}, "states_at_the_fermi_level_per_eV_per_atom": 0.25, "mean_states_per_eV_per_atom_in_ranges_from_the_fermi_level": {"−1.5 to 0 eV": 0.87, "−0.3 to 0 eV": 0.26, "0 to 0.3 eV": 0.25, "0 to 1.5 eV": 0.27}, "shares_at_the_fermi_level_percent": {"Cu 3d": 21, "Pd 4d": 13, "Au 5d": 9, "the rest": 58}, "states_at_the_fermi_level_per_eV_per_atom_of_its_element": {"Pd 4d": 0.19, "Cu 3d": 0.1, "Au 5d": 0.064}}, "structure": {"cell": {"a": 4.014, "b": 12.04, "c": 6.978}, "sites": [["Pd", "4i", 0, 0.1669, 0], ["Cu", "4k", 0, 0, 0.2452], ["Cu", "8n", 0, 0.3314, 0.243], ["Au", "2b", 0.5, 0, 0], ["Au", "2c", 0.5, 0, 0.5], ["Au", "4j", 0, 0.1665, 0.5]], "relaxed_in": "r²SCAN", "starting_structure": "a calculated one from the Alexandria database"}, "ground_state": {"method": "r²SCAN", "program": "our DFT code", "energy_above_hull_meV_per_atom": 12, "magnetic_order": "none"}, "notes_on_the_results": {"notes": ["Within 1.5 eV of the Fermi level the density of states, per eV and atom and averaged over about 0.1 eV, is highest (1.90) at −1.25 eV. Within 1.5 eV of the Fermi level it is lowest (0.25) at the Fermi level.", "The rest of the states lies in shells that aren't named, such as most elements' outer s, or in no orbital, as between the atoms. At the Fermi level it is so large that the named shells are a poor description. Most metals' empty p shells aren't projected on, so their neighbours' counts and shares take in part of that weight.", "The remaining notes are on the crystal's structure and ground state.", "The crystal lies 12 meV per atom above another structure of this formula, one from our own calculations in space group P4/nmm."]}, "run_times": {"this_property": ["Our DFT code, r²SCAN single point with density of states (12 atoms, 405 k-points, 2,890-point k-mesh for the density of states): 41 s on 16 vCPUs (AMD EPYC)."]}}